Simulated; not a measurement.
{"formula": "Ba3ScRu2O9", "space_group": "P-3m1", "property": "Bader charges", "method": {"name": "r²SCAN, with Bader's analysis of the density", "program": "our DFT code", "known_error": "In our tests on over 100 crystals, our DFT code's and VASP's mean charges of an element differed by 0.01 e in the median, and by about 0.3 e at most, in perchlorates, where our DFT code's match a calculation with all the electrons."}, "notes": ["Sites are numbered by element in the order of the structure's list, and are given only where an element's atoms differ by 0.05 e or more.", "A Bader charge is not an oxidation state: in a salt it's usually smaller, and in an alloy it also counts how the atoms share the space.", "Our own script averages the atoms' charges, and gives any maximum of the density on a bond between two like atoms of a non-metal or metalloid to those atoms.", "Electrons between the atoms, as in an electride, count as an atom's unless the density has a maximum there.", "The remaining notes are on the crystal's structure and ground state.", "Without a U, r²SCAN can turn an insulating oxide or halide with moments into a metal.", "r²SCAN can give a metal moments that are too large, or that the real one lacks, and can choose the wrong order."], "caution": "The crystal's structure or ground state is in some doubt; see the notes after the results.", "values": {"mean_charges_e": {"Ba": 1.58, "Sc": 2.07, "Ru": 1.96, "O": -1.19}, "charges_of_unlike_sites_e": {"O1": -1.15, "O2": -1.21}, "mean_basin_volumes_Å3": {"Ba": 20.9, "Sc": 8.2, "Ru": 10.1, "O": 12.0}}, "structure": {"cell": {"a": 5.727, "c": 7.021}, "sites": [["Ba", "1a", 0, 0, 0], ["Ba", "2d", "1/3", "2/3", 0.3311], ["Sc", "1b", 0, 0, 0.5], ["Ru", "2d", "1/3", "2/3", 0.833], ["O", "3e", 0.5, 0, 0], ["O", "6i", 0.1723, 0.8277, 0.6737]], "relaxed_in": "r²SCAN", "starting_structure": "a calculated one from the Alexandria database"}, "ground_state": {"method": "r²SCAN", "program": "our DFT code", "energy_above_hull_meV_per_atom": 6, "magnetic_order": "antiferromagnetic", "kind_of_order_is_decided_in_this_method": false}, "notes_on_the_results": {"notes": ["The remaining notes are on the crystal's structure and ground state.", "The magnetic order is undecided, since the lowest states are too close to rank with confidence.", "The Ru ions lie on a symmetry axis and, by a rough count from the net moment, may have their d level partly filled, and no run started from a Jahn–Teller distortion that alternates from ion to ion. So r²SCAN could have missed a gap that needs such a distortion, or an order of the orbitals or charges.", "The ground state leaves out spin–orbit coupling, which is strong on Ru, and can change or remove the moments, and with them the order and any gap."]}, "run_times": {"this_property": ["Our DFT code, r²SCAN single point with Bader charges (30 atoms, 288 k-points, spin-polarised): 40 s on 16 vCPUs (AMD EPYC)."]}}